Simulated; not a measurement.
{"material": "R-3c Ni₃C(11-23) on Fm-3m YH₂(110)", "family": "joints between two conductors", "design": {"substrate": "YH2", "film": "Ni3C", "fit": 1}, "method": "One abrupt interface between two stoichiometric slabs in vacuum, at 0 K, with the film strained to the substrate. Indices are on the axes of each space group's standard setting. Each crystal was relaxed beforehand in r²SCAN+rVV10 in VASP. The learned potential PET-MAD ranked its faces and endings, and with D3 chose the arrangement, and but for magnetic metals and some other magnets set the film's thinning and inner displacements and each slab's far face, which DFT holds as they are. r²SCAN+rVV10 in our DFT code (PAW, 480 eV, dipole correction) relaxed up to 6 Å on each side of the interface, and the same atoms of each slab alone, for up to three pairs of endings. The values are those of the pair with the highest work of separation less the cost of its two cuts, which is the potential's less what the bare slabs gain in DFT.", "check_against_measurements": {"summary": "The works were compared with published values for 30 pairs. The 6 pairs of solid elements, whose values rest on estimated surface energies, were 0.27 J/m² off (root mean square), but the 24 of a metal on a carbide, nitride or boride, mostly measured as liquid drops and then raised by 28% (the median by which the solid metals' calculated surface energies exceed their liquids' measured surface tensions), were 1.3 J/m² too high on average, and their differences hardly beat predicting none (1.15 against 1.26 J/m²). The work functions of 41 faces, nearly all of elements, were 0.31 eV off, and 0.11 eV too low on average. Works between other compounds, and the distance, are unchecked. About a fifth of the library was added after this comparison: most of its magnets, ordered alloys and semimetals, every crystal of over 24 atoms, and those with Pr, Nd or a noble gas.", "properties": {"work of separation": {"bar": "missed, with an error in a change of 1.18 J/m², against a bar of 0.45 and 1.44 for predicting no change", "least_change_taken_as_resolved": "1.45 J/m²"}, "contact potential": {"bar": "missed, with an error in a change of 0.41 eV, against a bar of 0.30 and 0.82 for predicting no change", "least_change_taken_as_resolved": "0.45 eV"}}}, "warnings": ["Nothing tests how far the two crystals would react in time, or whether this interface could be grown. Other faces, endings or oxygen contents can give very different values."], "caution": "Some of these results are doubtful; see the notes after them.", "substrate": {"formula": "YH2", "space_group": "Fm-3m", "lattice_lengths_A": [5.192, 5.192, 5.192], "face": "(110)", "cells_in_the_ending": 1, "outer_planes_before_relaxing": "YH₂, YH₂ at 1.8 Å", "on_the_relaxed_bare_face": "each element's outermost atom lies at a depth of 0.0 Å for H and 0.3 Å for Y", "bare_work_function_eV": 1.75}, "film": {"formula": "Ni3C", "space_group": "R-3c", "lattice_lengths_A": [4.548, 4.548, 12.779], "face": "(11-23)", "cells_in_the_ending": 1, "outer_planes_before_relaxing": "C, Ni₃C at 0.9 Å, Ni₃ at 1.2 Å, C at 2.0 Å", "on_the_relaxed_bare_face": "each element's outermost atom lies at a depth of 0.0 Å for C and 0.6 Å for Ni", "note": "The lattice lengths are the unstrained crystal's, and the bare levels the strained film's.", "bare_work_function_eV": 5.31}, "fit": "3 cells of Ni₃C(11-23) on 6 of YH₂(110), with [3-411] along [001], in 114.4 Å² and 270 atoms; the film is strained by +0.8% and −0.6% in the plane and +0.1% along its normal", "values": {"work_of_separation_J_per_m2": 2.59, "shortest_distance_across_A": 1.56, "contact_potential_eV": 3.56}, "standard_errors": {}, "definitions": {"work_of_separation_J_per_m2": "The energy to part the interface into two relaxed slabs, with the film still strained.", "shortest_distance_across_A": "The shortest distance between an atom of the substrate and one of the film.", "contact_potential_eV": "The film's work function less the substrate's, on the bare faces that join."}, "search": ["the learned potential PET-MAD, with D3's dispersion, relaxed 32 placings of 2 pairs of endings, and has a work of separation of 2.87 J/m² for this one", "YH₂ ends, before relaxing and in one cell of its face, in YH₂, YH₂ at 1.8 Å", "Ni₃C ends, before relaxing and in one cell of its face, in C, Ni₃C at 0.9 Å, Ni₃ at 1.2 Å, C at 2.0 Å"], "other_endings": ["in the same DFT with Ni₃C ending in Ni₃C, Ni₃ at 0.4 Å, C at 1.2 Å, Ni₃C at 2.1 Å, which ranks 0.36 J/m² behind: contact potential +3.38 eV and work of separation 2.24 J/m², with a bare work function of 5.13 eV for Ni₃C and Ni–H nearest across (its joined cell's furthest atom, of H, moved 0.74 Å)"], "bonding": "shortest distance across 1.56 Å (Ni–H, the film's atom first); contacts within 1.17 times their covalent radii and 0.7 Å of both atoms' shortest: Ni–H 4.4 per nm² at 1.56–1.67 Å, C–Y 10.5 per nm² at 2.44–2.99 Å, Ni–Y 14.0 per nm² at 2.54–3.12 Å", "structure": {"cell_A": [[0.0, 10.383, 0.0], [-11.013, 0.0, 0.0], [0.0, 0.0, 38.4]], "symbols": "Y H H Y H H Y H H Y H H Y H H Y H H Y H H Y H H Y H H Y H H Y H H Y H H Y H H Y H H Y H H Y H H Y H H Y H H Y H H Y H H Y H H Y H H Y H H Y H H Y H H Y H H Y H H Y H H Y H H Y H H Y H H Y H H Y H H Y H H Y H H Y H H Y H H Y H H Y H H Y H H Y H H Y H H Ni Ni Ni C Ni Ni Ni C Ni Ni Ni C Ni Ni Ni C Ni Ni Ni C Ni Ni Ni C Ni Ni Ni C Ni Ni Ni C Ni Ni Ni C Ni Ni Ni C Ni Ni Ni C Ni Ni Ni C Ni Ni Ni C Ni Ni Ni C Ni Ni Ni C Ni Ni Ni C Ni Ni Ni C Ni Ni Ni C Ni Ni Ni C Ni Ni Ni C Ni Ni Ni C Ni Ni Ni C Ni Ni Ni C Ni Ni Ni C Ni Ni Ni C Ni Ni Ni C Ni Ni Ni C Ni Ni Ni C Ni Ni Ni C Ni Ni Ni C Ni Ni Ni C Ni Ni Ni C Ni Ni Ni C Ni Ni Ni C Ni Ni Ni C Ni Ni Ni C", "substrate_atoms": 126, "positions_from_the_learned_potential_A": [[-7.33, 10.38, 7.97], [-5.5, 1.23, 7.66], [-5.5, 3.96, 7.66], [-5.5, 2.6, 9.57], [-7.34, 3.88, 9.63], [-7.34, 1.32, 9.63], [-7.34, 10.38, 11.47], [-5.51, 1.32, 11.46], [-5.51, 3.88, 11.46], [-5.51, 2.6, 13.29], [-7.34, 3.89, 13.29], [-7.34, 1.3, 13.29], [-7.37, 10.38, 15.14], [-5.51, 1.31, 15.16], [-5.51, 3.81, 15.14], [-5.49, 2.6, 17.11], [-7.37, 3.74, 16.84], [-7.3, 1.41, 16.93], [-7.38, 10.37, 18.7], [-5.49, 0.5, 17.52], [-5.59, 4.02, 18.9], [-7.33, 5.19, 7.97], [-5.5, 6.42, 7.66], [-5.5, 9.15, 7.66], [-5.5, 7.79, 9.57], [-7.34, 9.07, 9.63], [-7.34, 6.51, 9.63], [-7.34, 5.19, 11.47], [-5.51, 6.51, 11.46], [-5.51, 9.07, 11.46], [-5.51, 7.79, 13.29], [-7.34, 9.09, 13.29], [-7.34, 6.49, 13.29], [-7.32, 5.19, 15.12], [-5.5, 6.52, 15.06], [-5.51, 9.1, 15.15], [-5.52, 7.66, 17.04], [-7.29, 9.02, 16.93], [-7.41, 6.67, 16.8], [-7.36, 5.23, 18.46], [-5.73, 5.35, 16.82], [-5.51, 9.14, 18.66], [-3.66, 10.38, 7.97], [-1.83, 1.23, 7.66], [-1.82, 3.96, 7.66], [-1.83, 2.6, 9.57], [-3.67, 3.88, 9.63], [-3.67, 1.32, 9.63], [-3.67, 10.38, 11.47], [-1.84, 1.32, 11.46], [-1.84, 3.88, 11.46], [-1.84, 2.6, 13.29], [-3.67, 3.89, 13.29], [-3.67, 1.3, 13.29], [-3.63, 0.03, 15.13], [-1.84, 1.39, 15.09], [-1.84, 3.88, 15.16], [-1.85, 2.64, 17.15], [-3.72, 3.88, 17.0], [-3.68, 1.48, 16.85], [-3.56, 10.34, 18.51], [-1.94, 0.24, 16.79], [-1.81, 4.89, 17.45], [-3.66, 5.19, 7.97], [-1.83, 6.42, 7.66], [-1.82, 9.15, 7.66], [-1.83, 7.79, 9.57], [-3.67, 9.07, 9.63], [-3.67, 6.51, 9.63], [-3.67, 5.19, 11.47], [-1.84, 6.51, 11.46], [-1.84, 9.07, 11.46], [-1.84, 7.79, 13.29], [-3.67, 9.09, 13.29], [-3.67, 6.49, 13.29], [-3.71, 5.16, 15.13], [-1.85, 6.41, 15.09], [-1.85, 9.04, 15.08], [-1.83, 7.71, 16.91], [-3.72, 8.94, 16.83], [-3.64, 6.48, 16.97], [-3.61, 5.27, 18.88], [-1.66, 6.64, 18.92], [-1.88, 9.12, 18.38], [-11.0, 10.38, 7.97], [-9.17, 1.23, 7.66], [-9.17, 3.96, 7.66], [-9.17, 2.6, 9.57], [-11.01, 3.88, 9.63], [-11.01, 1.32, 9.63], [-11.01, 10.38, 11.47], [-9.18, 1.32, 11.46], [-9.18, 3.88, 11.46], [-9.18, 2.6, 13.29], [-11.01, 3.89, 13.29], [-11.01, 1.3, 13.29], [-0.05, 0.02, 15.12], [-9.2, 1.3, 15.05], [-9.16, 3.86, 15.14], [-9.16, 2.46, 16.96], [-10.93, 3.76, 16.89], [-0.02, 1.4, 16.9], [-0.16, 10.37, 18.66], [-9.3, 1.22, 18.97], [-9.03, 3.74, 18.77], [-11.0, 5.19, 7.97], [-9.17, 6.42, 7.66], [-9.17, 9.15, 7.66], [-9.17, 7.79, 9.57], [-11.01, 9.07, 9.63], [-11.01, 6.51, 9.63], [-11.01, 5.19, 11.47], [-9.18, 6.51, 11.46], [-9.18, 9.07, 11.46], [-9.18, 7.79, 13.29], [-11.01, 9.09, 13.29], [-11.01, 6.49, 13.29], [-10.98, 5.17, 15.12], [-9.18, 6.51, 15.1], [-9.2, 9.06, 15.11], [-9.22, 7.83, 17.06], [-0.05, 9.02, 16.87], [-0.03, 6.54, 16.89], [-10.93, 5.09, 18.65], [-9.21, 5.53, 17.22], [-9.08, 0.13, 16.95], [-1.27, 2.83, 30.74], [-10.85, 5.34, 30.71], [-9.77, 7.56, 30.67], [-0.66, 1.06, 30.73], [-8.6, 4.01, 30.49], [-9.94, 1.71, 30.47], [-7.44, 6.28, 30.46], [-8.4, 0.94, 29.79], [-9.4, 5.88, 28.86], [-0.8, 1.28, 28.82], [-10.65, 3.55, 28.86], [-8.88, 4.09, 28.72], [-9.56, 0.02, 28.53], [-7.1, 4.68, 28.49], [-8.34, 2.32, 28.48], [-9.31, 7.33, 27.68], [-10.32, 1.92, 26.89], [-9.06, 4.24, 26.85], [-7.86, 6.5, 26.83], [-9.76, 0.14, 26.7], [-6.8, 2.96, 26.54], [-7.99, 0.7, 26.54], [-5.54, 5.29, 26.48], [-10.22, 3.35, 25.7], [-7.55, 4.83, 24.91], [-9.98, 0.3, 24.86], [-8.77, 2.53, 24.85], [-6.99, 3.07, 24.67], [-0.34, 2.45, 24.49], [-8.89, 7.08, 24.56], [-10.11, 4.78, 24.48], [-7.44, 6.25, 23.73], [-8.42, 0.88, 22.91], [-7.22, 3.21, 22.81], [-6.0, 5.42, 22.86], [-0.56, 2.55, 22.56], [-8.52, 5.35, 22.51], [-9.8, 3.04, 22.53], [-0.0, 0.75, 22.45], [-8.36, 2.25, 21.64], [-9.49, 7.03, 20.04], [-0.65, 2.44, 20.62], [-10.47, 4.98, 21.21], [-8.68, 5.47, 20.64], [-9.28, 1.03, 20.58], [-7.06, 6.44, 20.76], [-8.61, 3.59, 20.35], [-9.27, 8.78, 19.4], [-4.94, 6.29, 30.74], [-3.51, 8.8, 30.71], [-2.43, 0.64, 30.67], [-4.33, 4.52, 30.73], [-1.26, 7.47, 30.49], [-2.6, 5.17, 30.47], [-0.1, 9.74, 30.46], [-1.06, 4.4, 29.79], [-2.05, 9.34, 28.86], [-4.47, 4.74, 28.82], [-3.31, 7.01, 28.86], [-1.53, 7.55, 28.72], [-2.22, 3.48, 28.53], [-10.77, 8.14, 28.49], [-1.0, 5.78, 28.48], [-1.97, 0.4, 27.68], [-2.97, 5.38, 26.89], [-1.72, 7.7, 26.85], [-0.52, 9.96, 26.83], [-2.42, 3.6, 26.7], [-10.47, 6.42, 26.54], [-0.65, 4.16, 26.54], [-9.22, 8.75, 26.48], [-2.88, 6.81, 25.7], [-0.22, 8.33, 24.91], [-2.62, 3.73, 24.84], [-1.42, 5.99, 24.87], [-10.67, 6.55, 24.68], [-4.02, 5.87, 24.57], [-1.57, 0.23, 24.53], [-2.78, 8.26, 24.53], [-0.12, 9.77, 23.72], [-1.08, 4.31, 22.99], [-10.9, 6.74, 22.85], [-9.64, 8.92, 23.01], [-4.25, 6.02, 22.75], [-1.28, 8.85, 22.58], [-2.48, 6.57, 22.57], [-3.74, 4.27, 22.35], [-1.05, 5.74, 21.75], [-2.01, 0.33, 20.89], [-4.65, 6.4, 20.97], [-3.17, 8.45, 20.97], [-1.39, 8.97, 20.72], [-1.86, 4.49, 20.68], [-10.56, 9.03, 20.81], [-1.13, 7.08, 20.41], [-1.87, 1.58, 19.46], [-8.61, 9.75, 30.74], [-7.18, 1.88, 30.71], [-6.1, 4.1, 30.67], [-8.01, 7.98, 30.73], [-4.93, 0.55, 30.49], [-6.27, 8.64, 30.47], [-3.77, 2.82, 30.46], [-4.73, 7.86, 29.79], [-5.73, 2.42, 28.86], [-8.14, 8.2, 28.82], [-6.98, 0.09, 28.86], [-5.21, 0.63, 28.72], [-5.89, 6.94, 28.53], [-3.43, 1.22, 28.49], [-4.67, 9.24, 28.48], [-5.64, 3.86, 27.68], [-6.64, 8.84, 26.89], [-5.39, 0.78, 26.85], [-4.19, 3.04, 26.83], [-6.09, 7.06, 26.7], [-3.13, 9.88, 26.54], [-4.32, 7.63, 26.54], [-1.87, 1.83, 26.48], [-6.55, 10.27, 25.7], [-3.87, 1.44, 24.86], [-6.27, 7.15, 24.87], [-5.1, 9.46, 24.86], [-3.33, 10.04, 24.71], [-7.71, 9.39, 24.57], [-5.22, 3.64, 24.53], [-6.44, 1.31, 24.48], [-3.75, 2.88, 23.63], [-4.73, 7.84, 22.99], [-3.54, 10.14, 22.88], [-2.34, 2.05, 22.73], [-7.91, 9.49, 22.7], [-4.95, 2.06, 22.51], [-6.16, 10.04, 22.5], [-7.2, 7.77, 22.72], [-4.71, 9.17, 21.71], [-5.62, 3.91, 20.57], [-8.1, 9.02, 20.88], [-6.8, 1.57, 20.91], [-5.08, 2.18, 20.6], [-5.57, 8.51, 20.1], [-3.3, 2.56, 20.18], [-4.58, 0.41, 20.77], [-5.71, 6.75, 19.45]], "relaxed_positions_A": [[-7.33, 10.38, 7.97], [-5.5, 1.23, 7.66], [-5.5, 3.96, 7.66], [-5.5, 2.6, 9.57], [-7.34, 3.88, 9.63], [-7.34, 1.32, 9.63], [-7.34, 10.38, 11.47], [-5.51, 1.32, 11.46], [-5.51, 3.88, 11.46], [-5.51, 2.6, 13.29], [-7.34, 3.89, 13.29], [-7.34, 1.3, 13.29], [-7.38, 10.38, 15.13], [-5.5, 1.32, 15.16], [-5.51, 3.8, 15.13], [-5.48, 2.59, 17.04], [-7.36, 3.75, 16.86], [-7.32, 1.41, 16.98], [-7.4, 10.35, 18.73], [-5.48, 0.46, 17.49], [-5.55, 4.0, 18.91], [-7.33, 5.19, 7.97], [-5.5, 6.42, 7.66], [-5.5, 9.15, 7.66], [-5.5, 7.79, 9.57], [-7.34, 9.07, 9.63], [-7.34, 6.51, 9.63], [-7.34, 5.19, 11.47], [-5.51, 6.51, 11.46], [-5.51, 9.07, 11.46], [-5.51, 7.79, 13.29], [-7.34, 9.09, 13.29], [-7.34, 6.49, 13.29], [-7.33, 5.19, 15.1], [-5.51, 6.52, 15.05], [-5.52, 9.1, 15.15], [-5.5, 7.65, 16.99], [-7.29, 9.01, 16.94], [-7.39, 6.65, 16.85], [-7.32, 5.22, 18.5], [-5.62, 5.3, 16.87], [-5.53, 9.12, 18.65], [-3.66, 10.38, 7.97], [-1.83, 1.23, 7.66], [-1.82, 3.96, 7.66], [-1.83, 2.6, 9.57], [-3.67, 3.88, 9.63], [-3.67, 1.32, 9.63], [-3.67, 10.38, 11.47], [-1.84, 1.32, 11.46], [-1.84, 3.88, 11.46], [-1.84, 2.6, 13.29], [-3.67, 3.89, 13.29], [-3.67, 1.3, 13.29], [-3.63, 0.02, 15.11], [-1.84, 1.4, 15.1], [-1.84, 3.88, 15.14], [-1.85, 2.61, 17.12], [-3.7, 3.87, 17.03], [-3.66, 1.45, 16.86], [-3.54, 10.34, 18.55], [-1.9, 0.12, 16.79], [-1.79, 4.94, 17.39], [-3.66, 5.19, 7.97], [-1.83, 6.42, 7.66], [-1.82, 9.15, 7.66], [-1.83, 7.79, 9.57], [-3.67, 9.07, 9.63], [-3.67, 6.51, 9.63], [-3.67, 5.19, 11.47], [-1.84, 6.51, 11.46], [-1.84, 9.07, 11.46], [-1.84, 7.79, 13.29], [-3.67, 9.09, 13.29], [-3.67, 6.49, 13.29], [-3.71, 5.16, 15.12], [-1.84, 6.42, 15.06], [-1.84, 9.06, 15.04], [-1.82, 7.76, 16.85], [-3.72, 8.95, 16.85], [-3.62, 6.52, 16.98], [-3.62, 5.3, 18.86], [-1.63, 6.67, 18.89], [-1.87, 9.1, 18.39], [-11.0, 10.38, 7.97], [-9.17, 1.23, 7.66], [-9.17, 3.96, 7.66], [-9.17, 2.6, 9.57], [-11.01, 3.88, 9.63], [-11.01, 1.32, 9.63], [-11.01, 10.38, 11.47], [-9.18, 1.32, 11.46], [-9.18, 3.88, 11.46], [-9.18, 2.6, 13.29], [-11.01, 3.89, 13.29], [-11.01, 1.3, 13.29], [-0.03, 0.01, 15.11], [-9.2, 1.31, 15.04], [-9.16, 3.85, 15.13], [-9.17, 2.47, 16.93], [-10.94, 3.75, 16.92], [-0.02, 1.4, 16.9], [-0.14, 10.37, 18.66], [-9.31, 1.25, 18.95], [-9.01, 3.73, 18.76], [-11.0, 5.19, 7.97], [-9.17, 6.42, 7.66], [-9.17, 9.15, 7.66], [-9.17, 7.79, 9.57], [-11.01, 9.07, 9.63], [-11.01, 6.51, 9.63], [-11.01, 5.19, 11.47], [-9.18, 6.51, 11.46], [-9.18, 9.07, 11.46], [-9.18, 7.79, 13.29], [-11.01, 9.09, 13.29], [-11.01, 6.49, 13.29], [-10.99, 5.17, 15.11], [-9.18, 6.51, 15.1], [-9.18, 9.06, 15.1], [-9.23, 7.82, 17.03], [-0.03, 9.02, 16.88], [-0.03, 6.53, 16.92], [-10.92, 5.09, 18.68], [-9.17, 5.41, 17.17], [-9.11, 0.09, 16.92], [-1.28, 2.84, 30.76], [-10.86, 5.36, 30.73], [-9.78, 7.58, 30.69], [-0.67, 1.08, 30.75], [-8.61, 4.03, 30.51], [-9.95, 1.73, 30.49], [-7.45, 6.29, 30.47], [-8.41, 0.96, 29.8], [-9.4, 5.9, 28.88], [-0.81, 1.29, 28.83], [-10.66, 3.57, 28.87], [-8.88, 4.1, 28.74], [-9.57, 0.04, 28.55], [-7.11, 4.7, 28.51], [-8.35, 2.33, 28.5], [-9.32, 7.34, 27.69], [-10.32, 1.93, 26.9], [-9.07, 4.25, 26.87], [-7.87, 6.52, 26.85], [-9.77, 0.16, 26.72], [-6.81, 2.97, 26.56], [-8.0, 0.72, 26.56], [-5.55, 5.31, 26.5], [-10.23, 3.37, 25.72], [-7.54, 4.83, 24.92], [-9.98, 0.32, 24.87], [-8.77, 2.55, 24.86], [-6.99, 3.07, 24.67], [-0.34, 2.46, 24.5], [-8.9, 7.09, 24.59], [-10.12, 4.79, 24.5], [-7.45, 6.25, 23.75], [-8.43, 0.88, 22.91], [-7.19, 3.21, 22.81], [-6.0, 5.43, 22.9], [-0.55, 2.56, 22.57], [-8.53, 5.36, 22.53], [-9.79, 3.06, 22.56], [0.01, 0.77, 22.45], [-8.35, 2.27, 21.66], [-9.46, 7.02, 20.03], [-0.65, 2.48, 20.6], [-10.48, 5.02, 21.24], [-8.69, 5.44, 20.65], [-9.26, 1.05, 20.56], [-7.07, 6.44, 20.78], [-8.68, 3.56, 20.33], [-9.27, 8.77, 19.37], [-4.95, 6.3, 30.76], [-3.51, 8.82, 30.73], [-2.44, 0.65, 30.69], [-4.34, 4.54, 30.75], [-1.27, 7.49, 30.51], [-2.61, 5.19, 30.49], [-0.11, 9.75, 30.47], [-1.07, 4.42, 29.8], [-2.06, 9.36, 28.88], [-4.48, 4.75, 28.83], [-3.32, 7.03, 28.87], [-1.54, 7.57, 28.74], [-2.22, 3.5, 28.55], [-10.78, 8.16, 28.51], [-1.01, 5.79, 28.5], [-1.98, 0.42, 27.69], [-2.98, 5.39, 26.9], [-1.73, 7.72, 26.87], [-0.53, 9.98, 26.85], [-2.43, 3.62, 26.72], [-10.48, 6.44, 26.56], [-0.66, 4.18, 26.56], [-9.22, 8.77, 26.5], [-2.89, 6.83, 25.72], [-0.21, 8.34, 24.92], [-2.62, 3.74, 24.85], [-1.43, 6.01, 24.88], [-10.67, 6.56, 24.7], [-4.03, 5.87, 24.59], [-1.57, 0.25, 24.54], [-2.78, 8.27, 24.54], [-0.12, 9.79, 23.73], [-1.06, 4.32, 23.0], [-10.92, 6.77, 22.87], [-9.65, 8.94, 23.01], [-4.26, 6.04, 22.78], [-1.27, 8.86, 22.6], [-2.5, 6.59, 22.58], [-3.72, 4.3, 22.41], [-1.07, 5.77, 21.77], [-2.0, 0.34, 20.91], [-4.64, 6.42, 20.99], [-3.16, 8.47, 21.0], [-1.38, 8.98, 20.74], [-1.9, 4.52, 20.72], [-10.55, 9.03, 20.8], [-1.12, 7.09, 20.42], [-1.85, 1.58, 19.44], [-8.62, 9.77, 30.76], [-7.19, 1.9, 30.73], [-6.11, 4.11, 30.69], [-8.01, 8.0, 30.75], [-4.94, 0.57, 30.51], [-6.28, 8.65, 30.49], [-3.78, 2.83, 30.47], [-4.74, 7.88, 29.8], [-5.73, 2.44, 28.88], [-8.15, 8.21, 28.83], [-6.99, 0.11, 28.87], [-5.21, 0.64, 28.74], [-5.9, 6.96, 28.55], [-3.44, 1.24, 28.51], [-4.68, 9.25, 28.5], [-5.65, 3.88, 27.69], [-6.65, 8.86, 26.9], [-5.4, 0.79, 26.87], [-4.2, 3.06, 26.85], [-6.1, 7.08, 26.72], [-3.14, 9.9, 26.56], [-4.33, 7.64, 26.56], [-1.88, 1.85, 26.5], [-6.56, 10.29, 25.72], [-3.86, 1.46, 24.88], [-6.28, 7.16, 24.9], [-5.1, 9.48, 24.88], [-3.33, 10.05, 24.72], [-7.72, 9.4, 24.59], [-5.22, 3.63, 24.56], [-6.44, 1.31, 24.48], [-3.74, 2.88, 23.65], [-4.76, 7.85, 23.02], [-3.56, 10.15, 22.9], [-2.33, 2.06, 22.74], [-7.91, 9.49, 22.72], [-4.93, 2.08, 22.5], [-6.17, 10.05, 22.53], [-7.23, 7.76, 22.74], [-4.73, 9.16, 21.72], [-5.55, 3.94, 20.58], [-8.14, 9.02, 20.91], [-6.79, 1.62, 20.89], [-5.06, 2.19, 20.58], [-5.54, 8.52, 20.08], [-3.25, 2.53, 20.26], [-4.63, 0.41, 20.8], [-5.68, 6.75, 19.47]], "largest_force_eV_per_A": 0.065}, "notes_on_the_results": {"warnings": ["The joined cell has rearranged, moving an atom of H in YH₂ by 2.3 Å and an atom of C in Ni₃C by 1.5 Å, and another search could end elsewhere.", "Alone, the slab of Ni₃C has rearranged, moving an atom of C by 1.6 Å, much as in the joined cell. Its bare levels are that slab's, and the work is measured against it."]}, "run_times": ["structure search with the learned potential PET-MAD and D3 (270 atoms): 979 s on 16 vCPUs (AMD EPYC).", "r²SCAN+rVV10 relaxation of a slab in our DFT code, 5 runs (126 to 270 atoms): 51 to 1,405 s each on 16 vCPUs (AMD EPYC, Intel Xeon).", "r²SCAN+rVV10 single point of a slab in our DFT code, 2 runs (270 atoms): 431 to 470 s each on 60 vCPUs (Intel Xeon).", "r²SCAN+rVV10 single point of a slab in our DFT code, 3 runs (126 to 144 atoms): 111 to 449 s each on 16 vCPUs (AMD EPYC, Intel Xeon)."]}